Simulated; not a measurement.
{"formula": "FeSb2O4", "space_group": "P4_2/mbc", "property": "a calculation that gave no result", "of": "the optical frequencies, with the atoms that move in each", "method": {"name": "lattice dynamics at Γ, starting from the crystal as relaxed in revTPSS", "program": "VASP 6.6.1", "in_general": "The harmonic frequencies at the zone centre of the primitive cell are calculated in the ground state's own method and magnetic order, for a metal or an insulator. They leave out the longitudinal shift, anharmonicity and the rest of the zone, so they can't show that a crystal is stable. Against 15 or more crystals' measurements, r²SCAN's and HSE06's highest frequency was typically 2 or 3% off, more if soft. Our DFT code gives the force constants, or VASP the forces on displaced atoms, from which our own scripts take them. The scripts impose the crystal's symmetry and the acoustic sum rule, and find the modes."}, "notes": ["Its times may leave out other runs that it had begun."], "structure": {"cell": {"a": 8.376, "c": 5.874}, "sites": [["Fe", "4d", 0, 0.5, 0.25], ["Sb", "8h", 0.1578, 0.1601, 0], ["O", "8g", 0.1701, 0.6701, 0.25], ["O", "8h", 0.1499, 0.4012, 0]], "relaxed_in": "revTPSS", "starting_structure": "a measured one from the Crystallography Open Database"}, "notes_on_the_results": {"notes": ["It was stopped before it finished."]}, "run_times": {"this_calculation": ["VASP, revTPSS forces in one displaced cell for Γ phonons, unfinished (28 atoms, 250 k-points, spin-polarised): 4.0 h on 16 vCPUs (AMD EPYC)."]}}